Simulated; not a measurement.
{"material": "amorphous Ti₇₄Hf₁₉Ba₇ oxide", "nominal_atomic_percent": {"Ba": 2.39, "Hf": 6.48, "O": 65.87, "Ti": 25.26}, "how_its_cells_were_made": "The learned potential PET-MAD-S 1.6 cooled 6 melts of about 99 atoms (starting temperature 2900 to 3700 K) at 63 to 81 K/ps, with its pressure corrected to DFT's, to 45% of their starting temperature, and then to 300 K in a few ps. VASP, in r²SCAN+rVV10 without spin, then relaxed each glass's atoms and volume at 0 K. Springs kept the hot anions from pairing. So fast a quench leaves more disorder than a real glass has, and the composition may really crystallise or unmix.", "cell": "Number 6 of 6. One cell's values scatter about the glass's.", "atoms_in_the_cell": {"Ba": 2, "Hf": 7, "O": 66, "Ti": 25}, "structure": {"method": "A learned potential's quench, last relaxed in r²SCAN+rVV10 by our DFT code.", "cubic_cell_side_angstrom": 10.713, "positions_angstrom": {"Ba": [[8.98, 0.13, 1.5], [3.44, 4.07, 9.65]], "Hf": [[0.27, 10.26, 8.48], [9.65, 7.13, 2.59], [10.12, 4.83, 7.95], [7.89, 5.01, 5.73], [3.18, 8.08, 9.19], [7.86, 8.06, 9.9], [7.42, 4.04, 9.67]], "O": [[0.32, 2.84, 8.11], [10.12, 0.71, 9.79], [2.09, 0.45, 9.36], [9.47, 8.74, 8.51], [4.2, 5.43, 3.85], [4.38, 6.58, 8.82], [0.21, 6.45, 3.97], [8.39, 6.66, 4.38], [3.96, 2.0, 0.89], [5.22, 3.29, 3.09], [0.84, 7.32, 1.69], [1.96, 4.6, 5.19], [2.66, 9.84, 4.49], [6.65, 0.12, 7.79], [2.27, 7.54, 7.4], [2.31, 6.6, 10.54], [9.99, 4.5, 5.81], [9.13, 6.55, 7.0], [1.93, 10.19, 7.11], [4.24, 5.37, 1.19], [6.91, 4.34, 1.05], [5.09, 8.54, 5.39], [1.67, 4.79, 2.2], [9.46, 3.98, 9.74], [4.34, 9.31, 8.13], [4.53, 0.17, 6.23], [9.83, 2.61, 1.1], [3.38, 2.59, 5.26], [7.24, 2.06, 9.97], [8.16, 4.22, 7.61], [8.38, 8.74, 2.99], [3.7, 9.34, 0.12], [10.27, 3.5, 3.23], [1.6, 10.68, 1.29], [0.11, 10.69, 3.75], [9.13, 5.47, 1.75], [6.27, 8.07, 0.55], [6.27, 3.46, 5.55], [7.84, 4.12, 3.79], [5.61, 9.07, 3.22], [5.85, 0.1, 0.99], [3.62, 7.73, 2.34], [9.92, 10.6, 6.77], [7.66, 10.01, 10.11], [6.13, 6.64, 3.2], [7.39, 6.11, 9.49], [2.78, 7.22, 5.02], [7.66, 8.92, 5.83], [6.41, 6.18, 6.33], [7.37, 2.07, 2.33], [9.42, 8.0, 0.55], [1.56, 4.85, 7.57], [0.16, 8.4, 5.83], [5.75, 4.34, 8.67], [3.87, 0.22, 2.69], [10.59, 6.22, 9.34], [4.53, 0.84, 9.38], [4.12, 4.96, 6.58], [8.52, 1.55, 4.88], [5.79, 0.93, 4.03], [6.65, 8.1, 8.19], [1.83, 2.05, 2.95], [1.19, 8.75, 9.56], [2.99, 2.24, 7.68], [0.72, 2.03, 5.61], [1.41, 2.84, 0.08]], "Ti": [[5.99, 6.1, 8.11], [5.14, 9.09, 1.39], [6.45, 0.54, 9.6], [10.14, 0.84, 5.26], [7.23, 8.04, 4.17], [5.95, 9.36, 7.06], [3.53, 0.48, 7.82], [4.42, 7.29, 3.96], [7.05, 2.33, 4.19], [4.56, 10.29, 4.46], [4.5, 3.87, 5.0], [10.57, 2.48, 9.88], [2.51, 6.34, 1.62], [2.64, 5.91, 6.45], [0.89, 3.15, 1.88], [9.23, 8.29, 6.73], [0.34, 4.76, 4.35], [5.58, 5.01, 2.28], [1.85, 3.08, 6.55], [3.08, 0.44, 0.14], [1.9, 8.72, 5.9], [1.84, 0.26, 3.04], [8.58, 3.75, 2.1], [0.38, 7.41, 10.5], [5.2, 1.53, 2.12]]}}, "density": {"method": "The volume that VASP's r²SCAN+rVV10 gave after the learned potential's quench.", "known_error": "It was 4% from the measured density (root mean square) in 45 oxide glasses and dense films.", "g_per_cm3": 5.1}, "thermal_conductivity": {"method": "Calculated by the harmonic theory of Allen and Feldman, in r²SCAN+rVV10 without spin, by our plane-wave PAW DFT code. That relaxed the cell's atoms again at its volume, to 0.003 eV/Å, and found its force constants by perturbation theory, at 500 eV and Γ. They were interpolated to 4×4×4 wavevectors, with the long-ranged forces of the Born charges. A mode's diffusivity sums its couplings to the others by the heat flux, and we gave that sum's delta function a Gaussian's standard deviation of 1.2 meV, which is four spacings of the lower half of the modes. The modes have Bose–Einstein statistics, and the structure is frozen at every temperature. Anharmonicity, the long free paths of sound waves, any electrons' heat and a film's interfaces are left out.", "known_error": "It usually reads low, and it failed its check on films. For about 55 bulk oxide glasses at room temperature, it gave a median 0.8 of the measured value, and 0.65 to 1.1 for eight in ten. About a quarter of those were measured as diffusivities, which we multiplied by our own heat capacities. For 19 oxide and nitride films the median was 0.8 too, but that range was 0.5 to 1.6, and it predicted the changes between one laboratory's films no better than assuming none. In–Zn and In–Ga–Zn oxides read 0.45 to 0.75, and no oxide of Hf or Zr could be checked. Other temperatures are nearly unchecked, and the cold values can be much lower still, as Si₃N₄'s was at 100 K.", "at_300_k_w_per_m_k": 0.919, "along_x_y_and_z_at_300_k_w_per_m_k": [0.92, 0.903, 0.934], "by_temperature_w_per_m_k": {"100 K": 0.42, "150 K": 0.604, "200 K": 0.742, "250 K": 0.844, "300 K": 0.919, "400 K": 1.02, "500 K": 1.07, "600 K": 1.11}}, "dielectric_response": {"method": "Perturbation theory in r²SCAN+rVV10 by our DFT code, on a shifted 2×2×2 mesh, with the ions' part from the harmonic modes at Γ. One soft mode can dominate that part in a cell.", "known_error": "These weren't themselves checked against measurements. In 356 oxide cells both constants were a median 2% above those of a method in VASP, whose static constant erred by about 25% against measured oxides. That one was 1.6 to 1.8 times too high for five of nine films with much La or Zr, and only 0.4 to 0.6 of the four highest measured constants, those of Nb₂O₅, SrTa₂O₆, LaLuO₃ and a bismuth borate.", "electronic_dielectric_constant": 4.88, "static_dielectric_constant": 21.9, "mean_born_charges_e": {"Ba": 3.01, "Hf": 5.46, "O": -2.52, "Ti": 4.87}}, "run_times": ["r²SCAN+rVV10 relaxation, perturbation theory with a field and Allen–Feldman sums in our DFT code (100 atoms): 598 s on 16 vCPUs (AMD EPYC)."]}